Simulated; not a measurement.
{"formula": "BaPt2InSn", "space_group": "P4/nmm", "property": "relaxed structure and formation energy", "method": {"name": "r²SCAN", "program": "our DFT code", "known_error": "On alloys and other crystals with few anions or none in our tests, it missed measured formation enthalpies by 0.05 eV per atom and volumes by 1.5% on average. Its competing phases and elements may have used any of our builds. Put on one zero, their energies agreed within 0.13 meV per atom in nine of ten, but about one magnetic run in fifty ended in another state."}, "notes": ["A learned potential took the relaxation's first steps, and DFT finished it. No distortion of lower symmetry was looked for, except any that an order of spins or orbitals brings, so the crystal may be unstable against one.", "The values with spin–orbit coupling rest on a further run, with no atom moved. All the others leave it out. In our tests on six compounds, our DFT code and VASP differed by 0.01 eV per atom on average in the coupling's effect on the formation energy.", "The hull is built from a list of measured and predicted phases of these elements, in the same method. Most of those were relaxed by a learned potential and then loosely by DFT, which in a few left the potential's cell as it was.", "In our tests the cohesive energies of 22 transition metals missed by 0.4 eV per atom on average, and a compound carries its elements' errors in proportion.", "The states at the Fermi level are averaged over about 0.1 eV.", "A label such as Pt1 counts that element's sites, in the structure's order.", "The formation energy is relative to bcc Ba, fcc Pt, tetragonal In and grey Sn.", "r²SCAN puts grey tin, the reference for Sn, about 0.1 eV per atom too far below white tin, the metal (against the real difference in Mehl et al., arXiv:2010.07168). So a metal's formation energy can be about 0.1 eV too high for each Sn atom, as our fit to measured intermetallics also finds, with a wide scatter. That changes its energy above the hull only where elemental Sn is a competing phase."], "caution": "Some of these results are doubtful; see the notes after them.", "structure": {"origin_choice": 2, "cell": {"a": 4.813, "c": 10.542}, "sites": [["Ba", "2c", 0.25, 0.25, 0.239], ["Pt", "2a", 0.75, 0.25, 0], ["Pt", "2c", 0.25, 0.25, 0.6206], ["In", "2c", 0.25, 0.25, 0.8794], ["Sn", "2b", 0.75, 0.25, 0.5]], "relaxed_in": "r²SCAN", "before_relaxation": {"source": "a calculated one from the Open Quantum Materials Database", "space_group": "P4/nmm", "origin_choice": 2, "cell": {"a": 4.858, "c": 10.639}, "sites": [["Ba", "2c", 0.25, 0.25, 0.2381], ["Pt", "2a", 0.75, 0.25, 0], ["Pt", "2c", 0.25, 0.25, 0.6218], ["In", "2c", 0.25, 0.25, 0.8799], ["Sn", "2b", 0.75, 0.25, 0.5]]}}, "values": {"formation_energy_eV_per_atom": -0.817, "energy_above_hull_meV_per_atom": 29, "cohesive_energy_eV_per_atom": 4.63, "band_gap_eV": 0.0, "states_at_fermi_level_per_eV_per_atom": 0.42, "unenhanced_sommerfeld_coefficient_mJ_per_K2_per_mol_of_atoms": 0.98, "density_g_per_cm3": 10.35, "volume_Å3_per_atom": 24.43, "magnetic_order": "none", "formation_energy_with_spin_orbit_eV_per_atom": -0.782, "band_gap_with_spin_orbit_eV": 0.0, "states_at_fermi_level_with_spin_orbit_per_eV_per_atom": 0.42, "dimensions_of_bonding": 3, "is_polar": false, "nearest_neighbours_Å": {"Pt–In": 2.72, "Pt–Sn": 2.72, "Ba–Pt": 3.48}, "neighbours": {"Ba": "8 Pt (4 at 3.48 and 4 at 3.71 Å), 5 In (4 at 3.63 and 1 at 3.79 Å) and 4 Sn at 3.66 Å", "Pt1": "4 In at 2.72 Å, 4 Pt at 3.40 Å and 4 Ba at 3.48 Å", "Pt2": "4 Sn at 2.72 Å, 1 In at 2.73 Å and 4 Ba at 3.71 Å", "In": "5 Pt (4 at 2.72 and 1 at 2.73 Å) and 5 Ba (4 at 3.63 and 1 at 3.79 Å)", "Sn": "4 Pt at 2.72 Å, 4 Sn at 3.40 Å and 4 Ba at 3.66 Å"}, "lowest_mixture_of_other_formulas": [{"formula": "BaPt2Sn2", "space_group": "P2_1/m", "share_of_atoms": 0.462, "formation_energy_eV_per_atom": -0.869, "structure_is_from": "OQMD"}, {"formula": "Ba4Pt9In13", "space_group": "P-6m2", "share_of_atoms": 0.4, "formation_energy_eV_per_atom": -0.765, "structure_is_by_analogy": true}, {"formula": "BaPt2", "space_group": "Fd-3m", "share_of_atoms": 0.092, "formation_energy_eV_per_atom": -0.863, "structure_is_from": "the Materials Project"}, {"formula": "BaPtSn", "space_group": "P2_13", "share_of_atoms": 0.046, "formation_energy_eV_per_atom": -0.963, "structure_is_by_analogy": true}], "energy_above_that_mixture_meV_per_atom": 14}, "notes_on_the_results": {"notes": ["The crystal lies 29 meV per atom above another structure of this formula, one from OQMD in space group P2_1/m. That structure has a formation energy of −0.846 eV per atom and 24.4 Å³ per atom, and is listed with 10 atoms in its primitive cell. On its own mesh of k-points, that structure's gap is zero in r²SCAN.", "No lower state came from starting with parallel or opposed spins."]}, "run_times": {"relaxation_and_ground_state": ["The learned potential PET-MAD, first guess at the structure, which DFT may not use (10 atoms): 12 s on 4 vCPUs (AMD EPYC).", "Our DFT code, r²SCAN single point, 9 runs: from 16 s (10 atoms, 128 k-points, light settings) to 54 s (10 atoms, 128 k-points, spin-polarised, light settings) on 4 vCPUs, summing to 4.1 min.", "Our DFT code, r²SCAN single point, 2 runs (20 atoms, 64 k-points, spin-polarised, light settings): 17 s each on 16 vCPUs (AMD EPYC).", "Our DFT code, r²SCAN relaxation (10 atoms, 192 k-points, 5 steps): 7 s on 16 vCPUs (AMD EPYC).", "Our DFT code, r²SCAN single point with band energies (10 atoms, 192 k-points, bands at 121 k-points): 21 s on 16 vCPUs (Intel Xeon).", "Our DFT code, r²SCAN single point with density of states (10 atoms, 72 k-points, 576-point k-mesh for the density of states): 12 s on 4 vCPUs (AMD EPYC).", "Our DFT code, r²SCAN+SOC single point with density of states (10 atoms, 72 k-points, 576-point k-mesh for the density of states): 16 s on 16 vCPUs (AMD EPYC).", "Together these used 39 vCPU-minutes."]}}